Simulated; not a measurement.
{"title": "Diffusion of Au through MoP, by P vacancies", "series": ["Au in conducting borides, oxides and phosphides, on a non-metal's site", "Guests in MoP, on the P site"], "method": "Plane-wave PAW DFT in our DFT code, in a neutral periodic cell of the ideal crystal, of fixed size, at 0 K, with no zero-point energy or spin–orbit coupling. The learned potential PET-OMat-S 1.0 proposed starting structures, and gives none of the values. r²SCAN relaxed them with quicker settings: a 2×2×2 k-mesh, a smearing of 0.2 eV, coarser grids, larger cores for a host's late metals, and plane waves that fade out around 390 eV. r²SCAN's energies are single points at those structures, on a 5×5×5 mesh (interpolated from a coarser one) with that cutoff at 450 eV and a search for lower electronic and magnetic states, and are extrapolated from a smearing of 0.1 eV to none. PBEsol, RPBE and optB86b-vdW gave single points on the coarse mesh, with spin only where r²SCAN has moments and with those structures stretched to each one's own lattice, and take r²SCAN's correction for the mesh.", "search": "The potential found 16 forms and tried 80 paths between them. r²SCAN then made 16 relaxations, screened the saddles that could matter by single points, and made 7 climbing-image elastic bands, from bent starts. No saddle's vibrations were calculated. The search allows one vacancy, within 5.8 Å of the guest, and at most one host atom on a wrong site, so it leaves out clusters of vacancies. This is diffusion through the perfect lattice, while in a real film grain boundaries are often much faster.", "definitions": "The migration barrier is the highest saddle of the lowest path found on which the guest can travel without end, over the defect's lowest form. The pair has to travel as a whole, so the vacancy must also get round the guest, or leave it and come back. A binding energy is positive where the two attract. The activation energies are the highest saddle over the lone guest on its site, with and without the cost of making the vacancy, and hold at low temperature while few guests are paired. But where a vacancy costs less than the binding energy, most guests on these sites are paired in equilibrium, so the one with equilibrium vacancies counts from the pair, and equals the migration barrier. Clusters aren't allowed for. A guest that prefers another sort of site has to pay that difference too. A removed host atom goes to a reservoir at either of two limits. Each is where the host meets that pure element (body-centred cubic Mo; black P) or, if that comes first, where the other element's vacancies cost nothing. Each method has its own limits, which are named as in r²SCAN. These are outer bounds, which ignore antisites, the host's other compounds and any that the guest would form. A relaxation volume is by how much the defect would swell the crystal at a fixed shape (which the bulk modulus also assumes), and directions are on the conventional cell's three axes.", "known_errors": "Against measurements, the main method's activation energies with equilibrium vacancies, taken at a pure element's chemical potential or midway between the two and not at these records' narrower limits, were 51% off on average (2.25 eV, and at worst 101% too high, for Mo in MoSi₂) for 10 cases in TiC, ZrC, NbC, NiAl, MoSi₂, TiSi₂, CoSi₂ and TiN, and 9 were too high. That misses our mark for the values. The other functionals erred alike. The cell's size and the search's limits explain a part. The rest, which wasn't tested, is probably that real samples are off stoichiometry, and diffuse by clusters of defects or along boundaries. So diffusion in a real film may be many decades faster. The barrier wasn't checked apart from the other terms. In tests, a final mesh 1.6 times as dense moved 9 barriers by 0.01 eV on average (0.4% of their size, and 0.03 eV at most), and 21 vacancies' formation energies by 0.03 eV on average (1.4% of their size, and 0.13 eV at most). Cells of twice the size moved 14 barriers by 0.09 eV on average (3.0% of their size, and 0.39 eV at most), and 12 vacancies' formation energies by 0.07 eV on average (2.3% of their size, and 0.29 eV at most). VASP in our DFT code's place moved 7 barriers by 0.01 eV on average (0.3% of their size, and 0.02 eV at most), and 4 vacancies' formation energies by 0.01 eV on average (0.3% of their size, and 0.02 eV at most). The search can miss a lower path or form. Of 53 routes that a test searched again, twice as hard and with other potentials, 4 ended with a saddle or a resting form over 0.1 eV lower, and 2 with one that much higher, by up to 23% of the barrier. Binding energies are less sure in proportion. The denser mesh moved 7 of them by 0.03 eV on average (9% of their size, and 0.06 eV at most), and the larger cells moved 10 by 0.04 eV (10%, and 0.14 eV at most).", "host": {"name": "MoP", "structure": "WC type", "space_group": "P-6m2 (187)", "r²SCAN lattice constants, Å": [3.236, 3.236, 3.181], "r²SCAN bulk modulus, GPa": 233, "supercell": "128 sites, at least 12.73 Å from their images", "formation energy, eV per atom": {"r²SCAN": -0.71, "PBEsol": -0.76, "RPBE": -0.63, "optB86b-vdW": -0.69}, "r²SCAN mean Bader charges, e": {"Mo": 0.81, "P": -0.81}, "r²SCAN chemical potentials, in eV from the pure elements'": {"Mo-rich": {"Mo": 0.0, "P": -1.41}, "P-rich": {"Mo": -1.41, "P": 0.0}}}, "values": {"migration barrier, eV": {"r²SCAN": 1.75, "PBEsol": 1.75, "RPBE": 1.64, "optB86b-vdW": 1.74}, "vacancy's formation energy, eV": {"against pure P": {"r²SCAN": 3.21, "PBEsol": 3.21, "RPBE": 2.8, "optB86b-vdW": 3.13}, "Mo-rich": {"r²SCAN": 1.79, "PBEsol": 1.69, "RPBE": 1.54, "optB86b-vdW": 1.76}, "P-rich": {"r²SCAN": 3.21, "PBEsol": 3.21, "RPBE": 2.8, "optB86b-vdW": 3.13}}, "activation energy with equilibrium vacancies, eV": {"Mo-rich": {"r²SCAN": 3.47, "PBEsol": 3.37, "RPBE": 3.11, "optB86b-vdW": 3.43}, "P-rich": {"r²SCAN": 4.88, "PBEsol": 4.9, "RPBE": 4.36, "optB86b-vdW": 4.8}}, "binding energy of the lowest pair, eV": {"r²SCAN": 0.08, "PBEsol": 0.06, "RPBE": 0.07, "optB86b-vdW": 0.07}, "activation energy at a fixed concentration of vacancies, eV": {"r²SCAN": 1.67, "PBEsol": 1.69, "RPBE": 1.56, "optB86b-vdW": 1.67}, "r²SCAN binding energy of a pair 5.6 Å apart, eV": 0.07, "the path's highest hop that moves the guest": {"in which": "the guest moves 3.0 Å", "its top over the lowest pair, eV": {"r²SCAN": 1.66, "PBEsol": 1.72, "RPBE": 1.58, "optB86b-vdW": 1.69}}, "directions": "That barrier is for travel within the (0 0 1) plane or any equivalent. A vacancy that goes further than 5.8 Å from the guest wasn't tried, and might open more directions at that barrier.", "migration barrier in all three dimensions (an upper bound), eV": {"r²SCAN": 3.94, "PBEsol": 4.34, "RPBE": 3.77, "optB86b-vdW": 4.1}, "agreement": "r²SCAN, PBEsol, RPBE and optB86b-vdW put the migration barrier from 1.64 to 1.75 eV, a spread of 6% of r²SCAN's value."}, "rates": {"about": "Each is log₁₀ of a rate in s⁻¹, as ν exp(−E/kT) with that functional's energy. ν is 9.8 THz, the frequency in a sine-shaped well of the limiting hop's r²SCAN height, length and mass. That leaves out the entropy and the number of equivalent hops, which can add two or more decades, and an error of 0.1 eV is 0.75 decades at 400 °C.", "one pair's passages over the highest saddle": {"100 °C": {"r²SCAN": -10.6, "PBEsol": -10.6, "RPBE": -9.1, "optB86b-vdW": -10.5}, "400 °C": {"r²SCAN": -0.1, "PBEsol": -0.1, "RPBE": 0.7, "optB86b-vdW": -0.0}, "800 °C": {"r²SCAN": 4.8, "PBEsol": 4.8, "RPBE": 5.3, "optB86b-vdW": 4.8}}}, "the lowest form, in r²SCAN": {"form": "The guest is on a site of P, 0.12 Å from its centre. Empty site: P (3.1 Å from the guest).", "guest's nearest atoms' distances, Å": {"Mo": [2.58, 2.58, 2.61, 2.61, 2.64, 2.64], "P": [3.09, 3.09, 3.12, 3.18, 3.27, 3.3]}, "guest's Bader charge, e": -0.82, "guest's Bader volume, Å³": 19.2, "guest's moment, μB": 0.0, "relaxation volume, Å³": 2.7, "atoms around the guest (x y z from it, Å)": "Mo 1.65 1.01 1.71; Mo 1.65 1.01 -1.71; Mo -0.10 -2.00 1.66; Mo -0.10 -2.01 -1.66; Mo -1.83 0.96 -1.64; Mo -1.83 0.96 1.65; P -0.09 -0.01 -3.09; P -0.09 -0.01 3.09; P 1.54 2.71 0.00; P 1.53 -2.78 0.00; P -1.73 2.77 0.00; P -1.72 -2.82 0.00; P -3.36 -0.02 0.00"}, "the highest saddle, in r²SCAN": {"on a hop in which": "an atom of P moves 1.68 Å", "that atom's nearest atoms' distances, Å": {"Mo": [2.27, 2.27, 2.38, 2.38], "P": [2.49]}, "guest's nearest atoms' distances, Å": {"Mo": [2.57, 2.57, 2.62, 2.62, 2.63, 2.63], "P": [3.15, 3.15, 3.21, 3.21, 3.22, 3.31, 3.33]}, "guest's Bader charge, e": -0.82, "guest's Bader volume, Å³": 19.3, "guest's moment, μB": 0.0, "relaxation volume, Å³": 5.4, "atoms around the guest (x y z from it, Å)": "Mo 1.64 0.90 -1.77; Mo 1.64 0.91 1.77; Mo -0.06 -2.02 -1.67; Mo -0.06 -2.02 1.67; Mo -1.80 0.95 -1.66; Mo -1.80 0.95 1.66; P -0.12 -0.06 -3.15; P -0.12 -0.06 3.15; P -1.64 2.76 0.00; P 1.57 -2.80 0.00; P 2.48 2.06 0.00; P -1.68 -2.85 0.00; P -3.33 -0.04 0.00"}, "path": {"about": "Energies here are r²SCAN's with the quicker settings, over form A, which is the lowest with the final ones. These hops can be repeated without end, and each round advances the guest by 2.8 Å along [1 -1 0] on average.", "forms": {"A": {"energy, eV": 0.0, "form": "The guest is on a site of P, 0.12 Å from its centre. Empty site: P (3.1 Å from the guest)."}, "B": {"energy, eV": 1.49, "form": "The guest is on a site of P, 0.12 Å from its centre. Empty or shared sites: P (3.1 Å from the guest), P (3.1 Å from the guest). An atom of P (3.3 Å from the guest) lies off the sites, 2.29 Å from an atom of Mo."}, "C": {"energy, eV": 1.36, "form": "The guest is on a site of P, 0.24 Å from its centre. Empty or shared sites: P (3.4 Å from the guest), P (3.4 Å from the guest). An atom of P (2.3 Å from the guest) lies off the sites, 2.33 Å from an atom of Mo."}}, "hops": [{"from": "A", "to": "B", "in which": "an atom of P moves 1.68 Å", "top, eV": 1.73}, {"from": "B", "to": "A", "in which": "an atom of P moves 1.68 Å", "top, eV": 1.73}, {"from": "A", "to": "C", "in which": "an atom of P moves 1.71 Å", "top, eV": 1.56}, {"from": "C", "to": "A", "in which": "an atom of P moves 1.71 Å", "top, eV": 1.56}, {"from": "A", "to": "A", "in which": "the guest moves 3.0 Å", "top, eV": 1.66}]}, "run_times": ["r²SCAN relaxation of the perfect supercell, in our DFT code (128 atoms): 72 s on 16 vCPUs (AMD EPYC).", "r²SCAN single points at the full cutoff, on the fine mesh with a search for lower electronic states, and on the coarse mesh, in our DFT code (128 atoms): 1,116 s on 16 vCPUs (Intel Xeon).", "single points in PBEsol, RPBE, optB86b-vdW, in our DFT code, 2 runs (127 to 128 atoms): 131 to 181 s each on 8 vCPUs (AMD EPYC).", "relaxations of a reference crystal or molecule in each functional, in our DFT code, 8 runs (1 to 8 atoms): 5 to 62 s each on 8 vCPUs (AMD EPYC, Intel Xeon).", "a search for forms and paths with the learned potential PET-OMat-S 1.0, which only proposes structures (127 atoms): 576 s on 8 vCPUs (AMD EPYC).", "a stretch of the search for the lowest path, which is many r²SCAN relaxations and elastic bands, in our DFT code (127 atoms): 140 s on one H100.", "r²SCAN single points at the full cutoff, on the fine mesh with a search for lower electronic states, and on the coarse mesh, in our DFT code, 9 runs (127 to 128 atoms): 34 to 100 s each on one H100.", "single points in PBEsol, RPBE, optB86b-vdW, in our DFT code, 2 runs (127 to 128 atoms): 11 to 62 s each on one H100.", "a search for single sites' forms with the learned potential PET-OMat-S 1.0, which only proposes structures, 2 runs (127 to 128 atoms): 47 to 295 s each on 4 vCPUs (AMD EPYC).", "r²SCAN relaxations of one site, in our DFT code, 2 runs (127 to 128 atoms): 132 to 143 s each on 8 vCPUs (AMD EPYC, AMD EPYC 9755).", "r²SCAN single points at the full cutoff, on the fine mesh with a search for lower electronic states, and on the coarse mesh, in our DFT code (127 atoms): 394 s on 32 vCPUs (AMD EPYC)."]}